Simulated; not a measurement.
{"formula": "MnUF6·3H2O", "space_group": "C2/c", "property": "refractive index and optical absorption", "method": {"name": "r²SCAN+U by independent particles, moved to HSE06's gap, without excitons, local fields, phonons or spin–orbit coupling", "program": "dft", "known_error": "We have no test on magnets, and in our tests on 54 other crystals with direct gaps over 1.2 eV, it missed the refractive index measured below the gap by 3% on average."}, "notes": ["Spin–orbit coupling, which is left out, splits a partly filled f shell, and may change the gap and this spectrum markedly.", "The onsets share the error of HSE06's gap. We have no test on such magnets, and in our tests on four magnetic dioxides of actinides HSE06 missed the measured gap by 0.3 eV on average.", "The remaining notes are on the crystal's structure and ground state.", "The ground state's moments on uranium are the spins alone, without the orbital moments that spin–orbit coupling brings. The real moments on uranium, and their order, may be quite different, or they may vanish.", "In our tests on five chlorides and bromides, the gap in r²SCAN with a U was up to 1.5 eV too narrow. We have tested no fluoride, whose gap may be several eV too narrow.", "With spin–orbit coupling a gap in r²SCAN+U is usually too narrow, so it needn't be nearer the real one than the gap without.", "r²SCAN+U can choose the wrong magnetic order, or give one to a crystal that really has none."], "caution": "Some of these results are doubtful; see the notes after them.", "values": {"refractive_index_at_long_wavelengths": 1.54, "electronic_permittivity": 2.36, "refractive_index_at_589_nm": 1.55, "refractive_index_at_589_nm_by_polarisation": {"along b": 1.54, "at 23° from c": 1.54, "at 26° from a": 1.58}, "birefringence_at_long_wavelengths": 0.038, "birefringence_at_589_nm": 0.042, "abbe_number": 51, "onset_of_direct_absorption_at_1_per_μm_eV": 3.62, "onset_above_band_gap_eV": 0.08, "onset_of_direct_absorption_at_10_per_μm_eV": 7.34, "direct_absorption_at_589_nm_per_μm": 0, "efficiency_of_an_ideal_solar_cell_0.5_μm_thick_by_direct_absorption_percent": 0.5}, "structure": {"cell": {"a": 12.261, "b": 6.976, "c": 8.084, "beta": 92.8}, "sites": [["Mn", "4c", 0.25, 0.25, 0], ["U", "4e", 0, 0.0205, 0.25], ["O", "4e", 0, 0.3804, 0.25], ["O", "8f", 0.1763, 0.4715, 0.5735], ["H", "8f", 0.056, 0.4594, 0.2024], ["H", "8f", 0.1394, 0.3669, 0.5135], ["H", "8f", 0.227, 0.4091, 0.6538], ["F", "8f", 0.0716, 0.1299, 0.5057], ["F", "8f", 0.1148, 0.2124, 0.8368], ["F", "8f", 0.1703, 0.1442, 0.2048]], "relaxed_in": "r²SCAN+U (U = 1.7 eV on Mn and 1 eV on uranium)", "starting_structure": "a measured one from the Crystallography Open Database"}, "ground_state": {"method": "r²SCAN+U", "program": "dft", "energy_above_hull_meV_per_atom": 0, "magnetic_order": "ferromagnetic"}, "notes_on_the_results": {"notes": ["Every transition is moved up by 1.64 eV, which makes the least direct gap 3.55 eV, as in HSE06. That is also its band gap, to within 0.02 eV.", "The transition across r²SCAN+U's least direct gap, at Γ, is forbidden or nearly so: its Kane energy 2|p|²/m is under 0.01 eV. No transition at that point up to 3.0 eV higher has a mean Kane energy of 1 eV.", "Some polarisation reaches 1 per μm at 3.59 eV, but from 3.82 to 4.04 eV none does, and only at 4.17 eV do they all. The first polarisation lies at 30° from c and the last at 29° from c, 59° apart. In between, the strongest absorption falls back to 0.01 per μm, at 3.97 eV.", "Up to 11 eV, the mean ε₂, smoothed, has 5 peaks, of which the lowest in energy and the most prominent are 0.34 at 4.2 eV, 0.22 at 4.9 eV, 1.0 at 8.4 eV and 1.1 at 9.9 eV.", "In a magnet one shift for all transitions is crude, and those within an ion's own shell, which colour many such crystals, are missing. With uranium, spin–orbit coupling could lower the edge by anything from almost nothing to about 1.2 eV, depending on which states form it. If p, d or f levels of uranium form a band edge, spin–orbit coupling mixes them, which can brighten a weak or forbidden transition, though not one that parity forbids, and can shrink the spread between polarisations. r²SCAN+U misplaces the f levels of uranium, so the transitions from or to them are unreliable.", "A weaker band lies below the main absorption, and the onset at 1 per μm may be either's."]}, "run_times": {"this_property": ["HSE06 single point with band energies, 2 runs (34 atoms, 3×3×3 k-mesh, bands at 8 k-points, spin-polarised): 9.3 to 9.6 min each on 16 vCPUs (AMD EPYC).", "PBEsol+U single point, 2 runs (34 atoms, 9 k-points, spin-polarised): 17 to 25 s each on 4 vCPUs (AMD EPYC).", "PBEsol+U search for the lowest filling of the orbitals (34 atoms, 9 k-points, spin-polarised, light settings): 66 s on 4 vCPUs (AMD EPYC).", "r²SCAN+U single point with independent-particle optics, 2 runs (34 atoms, 192 k-points, spin-polarised): 2.0 min (1 k-point for the optics, 79 empty bands) and 18 min (118 empty bands) on 16 vCPUs (AMD EPYC).", "Together these used 11 vCPU-hours."]}}